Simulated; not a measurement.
{"formula": "Na2Ti6O13", "space_group": "C2/m", "property": "relaxed structure and ground state", "method": {"name": "vdW-DF2", "program": "VASP 6.6.1", "in_general": "The crystal is relaxed with density functional theory in VASP, a plane-wave PAW code, using vdW-DF2, a nonlocal van der Waals functional, with spin. DFT starts from a learned potential's guess (PET-MAD or PET-OMat) where that lies near the starting structure, and from the starting structure too where the guess goes far. A few collinear magnetic orders are tried wherever a moment survives, and the relaxation keeps the starting symmetry unless such an order lowers it. All this is at 0 K, for perfectly ordered crystals, without zero-point energy, spin–orbit coupling or a Hubbard U. VASP gives the energies, forces and stresses, and our own optimiser moves the atoms and the cell, with the stress corrected for the finite cutoff."}, "values": {"volume_Å3_per_atom": 12.92, "density_g_per_cm3": 3.31, "formation_energy_eV_per_atom": -3.214, "band_gap_eV": 2.81, "least_direct_gap_eV": 2.83, "magnetic_order": "none"}, "structure": {"cell": {"a": 15.419, "b": 3.776, "c": 9.436, "beta": 98.83}, "sites": [["Na", "4i", 0.4636, 0, 0.2801], ["Ti", "4i", 0.1141, 0, 0.0935], ["Ti", "4i", 0.1642, 0, 0.4352], ["Ti", "4i", 0.2255, 0, 0.7695], ["O", "2a", 0, 0, 0], ["O", "4i", 0.0692, 0, 0.293], ["O", "4i", 0.1252, 0, 0.6138], ["O", "4i", 0.1619, 0, 0.912], ["O", "4i", 0.2411, 0, 0.2458], ["O", "4i", 0.2979, 0, 0.5711], ["O", "4i", 0.3556, 0, 0.8827]], "relaxed_in": "vdW-DF2", "starting_structure": "a measured one from the Crystallography Open Database", "before_relaxation": {"space_group": "C2/m", "cell": {"a": 15.11, "b": 3.744, "c": 9.169, "beta": 98.98}, "sites": [["Na", "4i", 0.4611, 0, 0.2658], ["Ti", "4i", 0.1144, 0, 0.0973], ["Ti", "4i", 0.1663, 0, 0.4364], ["Ti", "4i", 0.228, 0, 0.7709], ["O", "2a", 0, 0, 0], ["O", "4i", 0.0705, 0, 0.2924], ["O", "4i", 0.1266, 0, 0.6141], ["O", "4i", 0.1637, 0, 0.9132], ["O", "4i", 0.24, 0, 0.2447], ["O", "4i", 0.297, 0, 0.5713], ["O", "4i", 0.3567, 0, 0.883]]}}, "measured": ["Measured at an unlisted temperature: a = 15.110 Å, b = 3.744 Å, c = 9.169 Å and β = 98.98° (Kataoka et al., Chemistry of Materials, 2011; COD 4000748). The relaxed volume is 6.0% larger. In the measured cell, the relaxed fractional coordinates put every atom within 0.14 Å of its measured place."], "notes_on_the_results": {"notes": ["Relaxed Na₂Ti₆O₁₃: space group C2/m, 21 atoms in the primitive cell, 12.92 Å³ per atom, 3.31 g/cm³", "Neighbours: Na has 6 O (2 at 2.48, 2 at 2.62 and 2 at 3.09 Å) [4 more O at 3.36 to 3.40 Å]. Ti1 and Ti3 have 6 O at 1.78 to 2.32 Å [TiO₆ octahedron, uneven bonds, angles 76 to 104°]. Ti2 has 6 O (4 at 1.83 to 1.98 and 2 at 2.26 to 2.29 Å) [TiO₆ octahedron, uneven bonds, angles 77 to 109°]. O1 has 2 Ti at 1.84 Å (180° apart). O2 has 2 Ti at 1.83 and 2.10 Å (109° apart) and 2 Na at 2.48 Å. O3 has 2 Ti at 1.87 and 1.96 Å (110° apart) and 2 Na at 2.62 Å. O4 has 2 Ti at 1.78 and 1.97 Å (169° apart) and 2 Na at 3.09 Å. O5 and O6 have 4 Ti (2 at 1.97 to 1.98 and 2 at 2.24 to 2.32 Å, the nearest two 145 to 147° apart). O7 has 3 Ti (2 at 1.95 and 1 at 2.12 Å). The shortest Ti–Ti distance is 3.15 Å, Na–Ti 3.45 Å and Na–Na 3.78 Å.", "Formation energy: −3.214 eV per atom, from bcc Na (space group Im-3m), hcp Ti (space group P6_3/mmc) and O₂ molecules.", "Magnetism: no moments survive from a start with parallel spins.", "Band gap (vdW-DF2): 2.81 eV, indirect, from Γ to a point near k = (1, 0.33, 0). The least direct gap is 2.83 eV, at a point near k = (1, 0.33, 0). Here k is in the reciprocal axes of the conventional cell."]}, "run_times": {"this_calculation": ["VASP, vdW-DF2 single point, 2 runs (21 atoms): 65 s (25 k-points, spin-polarised, light settings) and 2.8 min (80 k-points) on 32 vCPUs (AMD EPYC).", "The learned potential PET-OMat, finite-difference Hessian to precondition DFT's relaxation (21 atoms): 11 s on 4 vCPUs (AMD EPYC).", "VASP, vdW-DF2 relaxation (21 atoms, 25 k-points, 6 steps): 4.2 min on 32 vCPUs (AMD EPYC).", "VASP, vdW-DF2 single point with band energies (21 atoms, 36 k-points, bands at 132 k-points): 7.2 min on 32 vCPUs (AMD EPYC).", "Together these used 8.2 vCPU-hours."]}}